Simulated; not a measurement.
{"formula": "YZrF7", "space_group": "P2_1", "property": "band gap under pressure", "method": {"name": "r²SCAN, from cells of slightly less and more volume with the shape and atoms relaxed, at 0 K", "program": "dft", "known_error": "In our tests of r²SCAN on nine mostly stiff crystals without moments, the gap's dE/d ln V was on average 1.0 eV from the measured one and its dE/dP 7 meV per GPa, though a soft crystal's error per GPa can be many times that."}, "notes": ["The remaining notes are on the crystal's structure and ground state.", "The gap of a halide in r²SCAN is typically 25 to 35% too narrow, by our tests."], "caution": "Some of these results are doubtful; see the notes after them.", "structure": {"cell": {"a": 6.038, "b": 5.767, "c": 8.218, "beta": 103.09}, "sites": [["Y", "2a", 0.1521, 0, 0.1869], ["Zr", "2a", 0.316, 0.9925, 0.7258], ["F", "2a", 0.0378, 0.2933, 0.0179], ["F", "2a", 0.0686, 0.2314, 0.7087], ["F", "2a", 0.1004, 0.721, 0.7095], ["F", "2a", 0.2657, -0.0017, 0.4759], ["F", "2a", 0.3626, 0.9909, 0.9755], ["F", "2a", 0.4375, 0.2535, 0.265], ["F", "2a", 0.4311, 0.7294, 0.2541]], "relaxed_in": "r²SCAN", "starting_structure": "a calculated one from the Materials Project"}, "values": {"gap_slope_with_pressure_meV_per_GPa": null, "gap_slope_with_log_volume_eV": null, "least_direct_gap_slope_with_log_volume_eV": null, "hydrostatic_bulk_modulus_GPa": null}, "ground_state": {"method": "r²SCAN", "program": "dft", "energy_above_hull_meV_per_atom": 19, "band_gap_eV": 6.87, "magnetic_order": "none"}, "notes_on_the_results": {"notes": ["Under pressure the structure rearranges, with atoms moving by up to 0.36 Å, so the numbers that follow may be far off, and don't count as results. With 2% less and more volume (steps of 0.02 in ln V), and the shape and atoms relaxed, the pressure changes by +0.74 and −1.16 GPa, which is a bulk modulus of 47.5 GPa. Each 1% of volume changes a by 0.12%, b by 0.63% and c by 0.31%, and the angles too. The r²SCAN gap changes by +115 meV when squeezed and by −114 meV when stretched, so dE/d ln V is −5.73 eV and dE/dP is 120.7 meV per GPa. The least direct gap changes by +125 meV when squeezed and by −117 meV when stretched, so its dE/d ln V is −6.04 eV and its dE/dP is 127.3 meV per GPa.", "The remaining notes are on the crystal's structure and ground state.", "Another structure of this formula, one built by analogy in space group P2_1/c, lies 5 meV per atom below the crystal."]}, "run_times": {"this_property": ["r²SCAN relaxation in a fixed cell, 9 runs (18 atoms, 144 k-points): from 19 s (2 steps) to 52 s (8 steps) on 16 vCPUs (AMD EPYC), summing to 6.4 min.", "r²SCAN single point with band energies, 3 runs (18 atoms, 36 k-points, bands at 60 k-points): 12 to 16 s each on 16 vCPUs (AMD EPYC), summing to 43 s.", "Together these used 1.9 vCPU-hours."]}}